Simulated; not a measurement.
{"title": "On amorphous HfO₂ with 6.7 F per nm², one Hf atom takes 3 Me₂amd in exchange for the surface's halide", "sort": "ligand exchange", "process": "A model of a step in thermal atomic layer etching. Materials and reagents are varied systematically, so this pair needn't be a known or workable etch.", "surface": "amorphous HfO₂ with 6.7 F per nm². The reacting atom is one of the top Hf atoms, chosen for its bonds to F. As prepared it has 5 F and 1 O as neighbours, of which 1 F is terminal. But the starting surface here is a rebuilt form that a search found, 0.21 eV below the prepared one in r²SCAN+rVV10, in which the Hf atom has 5 F and 1 O as neighbours. An O and an F beside that atom have traded sites.", "notation": "Each energy is that of its equation's right side less the left, so it's negative where energy is released. What isn't in square brackets is a gas. Me₂amd is N,N'-dimethylacetamidinate.", "series": [{"series": "On fluorides and fluorinated surfaces, a metal atom takes 3 Me₂amd in exchange for the surface's halide", "what_changes": "the surface", "here": "amorphous HfO₂ with 6.7 F per nm²"}, {"series": "On surfaces of HfO₂ that end in a halide, a metal atom takes 3 Me₂amd in exchange for the surface's halide", "what_changes": "the face or the site", "here": "amorphous HfO₂ with 6.7 F per nm²"}, {"series": "On amorphous HfO₂ with 6.7 F per nm², one Hf atom takes 3 of an anionic ligand in exchange for the surface's halide", "what_changes": "the ligand", "here": "Me₂amd"}, {"series": "On amorphous HfO₂ with 6.7 F per nm², one Hf atom takes one Me₂amd after another", "what_changes": "their number", "here": 3}], "method": {"slab": "The slab was cut from a glass that the learned potential PET-MAD-S 1.6 quenched from the melt, and that r²SCAN+rVV10 relaxed to zero stress. Its lower part is held, and carries three split water molecules. That potential placed the water, and annealed the slab, and r²SCAN+rVV10 then chose among several forms. The top's F atoms took the places of the hydroxyls from four split water molecules. For this record DFT relaxed all but the 49 held atoms of the slab's 97 (Hf₂₈H₆O₅₅F₈), in a periodic cell of 11.05 by 10.82 Å at 92° (1.19 nm²) that is 32.5 Å high.", "dft": "Plane-wave PAW DFT in our DFT code, with a cutoff of 570 eV (around which the plane waves fade out), the Γ point alone, Gaussian smearing of 0.02 eV and a dipole correction. Each gas is one molecule in a box, at the same cutoff. Structures were converged on r²SCAN+rVV10's own forces, to 0.03 eV/Å unless a doubt says otherwise, by our optimiser, in which a learned potential only chooses the next point. Each energy is then a single point with a search for lower electronic states, magnetic ones included. The values in HSE06-D3(BJ), rev-vdW-DF2, RPBE and ωB97M-V are such single points on r²SCAN+rVV10's structures, and not those methods' own minima or saddles. RPBE has no dispersion term, so can put a state that dispersion binds, as it does a large adsorbed molecule, far too high.", "search": "Each changed surface was searched with the potential PET-MAD-S 1.6, learned from r²SCAN without spin, with D3(BJ) added, in 480 to 576 relaxations from random starts, short hot dynamics, ligands placed anew and hops of anions. Only forms in which every ligand is whole and bonded to the reacting atom, and no other metal atom has moved by over 1.6 Å, were counted. Those counts include a deeper search, from new starts and with more moves of anions, for the surface with 2 Me₂amd on its Hf atom and 2 F fewer, the surface with 3 Me₂amd on its Hf atom and 3 F fewer and the surface without its Hf atom and 4 F. The vacancy was also searched without the limit on moves, which gained 0.1 eV at most. More starts were then made from these states' forms and their relatives' (with other ligands, or more or fewer, on this slab or a like one), and most were first relaxed and ranked with a second learned potential. Such a start led DFT to the given form of [the starting surface] and [the surface with 2 Me₂amd on its Hf atom and 2 F fewer]. This record's counts and times leave out that ranking, and the starts that weren't kept. Molecules' shapes and spins were searched with the learned potential OrbMol-v2. DFT relaxed the lowest one or few of each, and its own lowest is given. A lower form may exist."}, "known_errors": ["This sort missed our check against the temperatures at which chlorosilanes and TiCl₄ begin to etch fluoride powders, which tests only an order. Over 17 cases, the energy of an atom's whole removal from one flat face in r²SCAN+rVV10 put 28 of 38 like pairs (74%) in the measured order, where the mark was 75% and chance gives 50%. Those cases rest on seven slabs, and no other ligand or sort of surface was tested.", "A search with twice the effort and another seed led DFT to a form of one of the changed surfaces over 0.1 eV lower in 11 of 46 repeated cases (by up to 1.33 eV). Those repeats were made without any deeper search. On halides, slabs with 1.5 to 2.1 times the atoms changed 12 cases' energies by 0.076 eV on average (2.1% of their mean size), and by at most 0.22. VASP, on the same structures and where it found the same total moments, changed 26 cases' energies by 0.035 eV on average (1.3% of their mean size), and by at most 0.18. A finer k-mesh changed 24 cases' energies by 0.007 eV on average (0.2% of their mean size), and by at most 0.08.", "With two or more ligands on the atom, one search alone can miss a far lower form. ", "Molecules and crystals passed our check of the changes between like cases, against measured or tabulated enthalpies, which include the vibrations that these energies lack. r²SCAN+rVV10's mean errors, with their shares of the enthalpies' mean size, were 0.17 eV (5%) for 19 sublimations of halides, 0.10 eV (9%) for 13 gaseous dimers and adducts, 0.31 eV (33%) for 9 gas reactions that each exchange two to four F for Cl (half of it from InF₃ alone) and 0.33 eV (35%) for 4 reactions that form gaseous acetylacetonates. In the first two groups its values mostly lie above the enthalpies. On r²SCAN+rVV10's structures the four shares were 4, 8, 50 and 52% in HSE06-D3(BJ); 11, 10, 39 and 46% in rev-vdW-DF2; 43, 42, 41 and 53% in RPBE; 4, 5, 35 and 24% in ωB97M-V.", "Energies are electronic ones, extrapolated to no smearing, with no zero-point, thermal or entropy terms and no spin–orbit coupling. They hold for this slab and coverage, and the slab's size wasn't varied for this case.", "These are differences between minima. No barrier was calculated, nor any decomposition of the ligands, and each gas is the one written molecule, though some would condense or form larger ones."], "doubts": ["This is one patch of 1.2 nm² of one glass, whose sites differ from each other and from other patches'.", "Some of these results are doubtful; see the notes after them."], "values": [{"quantity": "energy to take up the last ligand from its acid", "definition": "[the surface with 2 Me₂amd on its Hf atom and 2 F fewer] + H(Me₂amd) → [the surface with 3 Me₂amd on its Hf atom and 3 F fewer] + HF", "eV": {"r²SCAN+rVV10": 0.43, "HSE06-D3(BJ)": 0.23, "rev-vdW-DF2": 0.44, "RPBE": 1.41, "ωB97M-V": 0.31}, "agreement": "The 4 methods with dispersion agree on the sign, and span 0.21 eV, or 49% of r²SCAN+rVV10's value. RPBE, without dispersion, has the same sign as r²SCAN+rVV10."}, {"quantity": "energy for the atom to leave with its ligands", "definition": "[the surface with 3 Me₂amd on its Hf atom and 3 F fewer] → [the surface without its Hf atom and 4 F] + HfF(Me₂amd)₃", "eV": {"r²SCAN+rVV10": 5.08, "HSE06-D3(BJ)": 5.13, "rev-vdW-DF2": 4.11, "RPBE": 0.41, "ωB97M-V": 5.38}, "agreement": "The 4 methods with dispersion agree on the sign, and span 1.27 eV, or 25% of r²SCAN+rVV10's value. RPBE, without dispersion, has the same sign as r²SCAN+rVV10."}, {"quantity": "energy for the atom to leave as its plain halide", "definition": "[the starting surface] → [the surface without its Hf atom and 4 F] + HfF₄", "eV": {"r²SCAN+rVV10": 4.53, "HSE06-D3(BJ)": 4.27, "rev-vdW-DF2": 3.63, "RPBE": 1.97, "ωB97M-V": 4.66}, "agreement": "The 4 methods with dispersion agree on the sign, and span 1.03 eV, or 23% of r²SCAN+rVV10's value. RPBE, without dispersion, has the same sign as r²SCAN+rVV10."}, {"quantity": "energy of the whole removal from this site", "definition": "[the starting surface] + 3 H(Me₂amd) → [the surface without its Hf atom and 4 F] + HfF(Me₂amd)₃ + 3 HF", "eV": {"r²SCAN+rVV10": 5.77, "HSE06-D3(BJ)": 5.39, "rev-vdW-DF2": 4.95, "RPBE": 4.36, "ωB97M-V": 5.75}, "agreement": "The 4 methods with dispersion agree on the sign, and span 0.82 eV, or 14% of r²SCAN+rVV10's value. RPBE, without dispersion, has the same sign as r²SCAN+rVV10."}], "notes": ["In the search for the surface with 3 Me₂amd on its Hf atom and 3 F fewer, the learned potential met a form 0.13 eV below its own lowest, in which a ligand was no longer bonded to the reacting atom, and which DFT didn't calculate. That form was passed over, so the state may be metastable.", "With 3 Me₂amd, 1 of the surface's own O has changed site. That state's energy includes this, on which the methods can differ much.", "Around the vacancy, 1 of the surface's own O has changed site. That state's energy includes this, on which the methods can differ much."], "states": {"about": "All of these are r²SCAN+rVV10's, unless a key names another method. An atom's number is its place in the cell, and a bonded neighbour is any atom within about 1.3 times the sum of the covalent radii. A slab's gap and edges are those of the whole thin slab at its k-points, surface states and underside included, so they aren't the material's own. Where a molecule has no bound empty level, its LUMO is a state of its box. The dipole is the whole cell's, and is positive where its positive end is on top. Numbers differ from state to state. Positions are those of the reacting atom, its ligands and their bonded neighbours, or of the atoms around a vacancy, with the vacuum along +z.", "each": [{"state": "the starting surface", "formula": "Hf₂₈H₆O₅₅F₈", "other_starts_relaxed_by_dft_lie_higher_by_eV": [0.21], "bonded_neighbours_Å": {"Hf55": "F97 1.88, F72 2.07, F94 2.12, F96 2.16, F95 2.20, O81 1.94"}, "bonds_that_tie_it_to_the_surface_Å": {"Hf55": [1.94, 2.07, 2.12, 2.16, 2.2]}, "bader_charges_e": {"Hf55": 2.83}, "gap_eV": {"r²SCAN+rVV10": 4.42, "HSE06-D3(BJ)": 5.53}, "band_edges_from_the_vacuum_eV": {"r²SCAN+rVV10": {"highest_filled": -7.47, "lowest_empty": -3.05}, "HSE06-D3(BJ)": {"highest_filled": -8.19, "lowest_empty": -2.66}}, "dipole_e_Å": -0.63, "positions_Å": "Hf55 4.42 5.08 17.03; F72 5.22 3.18 17.17; O81 6.02 6.02 16.47; F94 3.00 6.65 17.15; F95 2.74 3.65 16.98; F96 3.51 5.46 15.11; F97 4.49 5.29 18.90"}, {"state": "the surface with 2 Me₂amd on its Hf atom and 2 F fewer", "formula": "Hf₂₈C₈H₂₄N₄O₅₅F₆", "other_starts_relaxed_by_dft_lie_higher_by_eV": [0.27, 0.28, 0.29, 0.5, 0.5], "bonded_neighbours_Å": {"Hf55": "F95 1.95, F93 2.11, F94 2.18, O80 1.98, N111 2.26, N96 2.38, N115 2.47, C113 2.76"}, "bonds_that_tie_it_to_the_surface_Å": {"Hf55": [1.98, 2.11, 2.18]}, "ligands'_bonds_to_metal_atoms_Å": ["Me₂amd: N96–Hf55 2.38, N96–Hf73 2.47, N100–Hf73 2.23", "Me₂amd: N111–Hf55 2.26, N115–Hf55 2.47, N115–Hf83 2.27"], "rise_from_its_starting_place_Å": 0.16, "bader_charges_e": {"Hf55": 2.73, "N96": -1.3, "N100": -1.34, "N111": -1.34, "N115": -1.32, "sum over the ligands": -1.09}, "gap_eV": {"r²SCAN+rVV10": 4.31, "HSE06-D3(BJ)": 5.37}, "dipole_e_Å": 0.58}, {"state": "the surface with 3 Me₂amd on its Hf atom and 3 F fewer", "formula": "Hf₂₈C₁₂H₃₃N₆O₅₅F₅", "other_starts_relaxed_by_dft_lie_higher_by_eV": [0.02, 0.35, 0.47, 0.5, 0.57, 0.73], "bonded_neighbours_Å": {"Hf55": "O81 1.95, O51 2.10, F70 2.05, N110 2.20, N95 2.23, N129 2.35"}, "bonds_that_tie_it_to_the_surface_Å": {"Hf55": [1.95, 2.05, 2.1]}, "ligands'_bonds_to_metal_atoms_Å": ["Me₂amd: N95–Hf55 2.23, N99–Hf84 2.24", "Me₂amd: N110–Hf55 2.20, N114–Hf79 2.25", "Me₂amd: N125–Hf74 2.21, N129–Hf55 2.35, N129–Hf74 2.68"], "rise_from_its_starting_place_Å": -0.09, "bader_charges_e": {"Hf55": 2.67, "N95": -1.32, "N99": -1.32, "N110": -1.3, "N114": -1.33, "N125": -1.33, "N129": -1.32, "sum over the ligands": -1.84}, "gap_eV": {"r²SCAN+rVV10": 3.75, "HSE06-D3(BJ)": 4.54}, "band_edges_from_the_vacuum_eV": {"r²SCAN+rVV10": {"highest_filled": -4.6, "lowest_empty": -0.85}, "HSE06-D3(BJ)": {"highest_filled": -5.12, "lowest_empty": -0.58}}, "dipole_e_Å": 0.99, "positions_Å": "O51 3.70 2.81 15.91; Hf55 4.30 4.52 16.95; F70 5.97 5.43 16.17; Hf74 4.90 1.19 16.19; Hf79 1.76 3.26 15.28; O81 3.18 5.24 15.52; Hf84 1.82 6.82 15.45; N95 4.12 6.39 18.16; C96 5.28 6.70 18.99; C97 2.96 6.96 18.50; C98 2.84 7.67 19.82; N99 1.91 6.87 17.69; C100 0.60 7.16 18.25; H101 5.61 7.73 18.86; H102 5.11 6.50 20.05; H103 6.13 6.09 18.66; H104 2.72 6.95 20.63; H105 1.98 8.35 19.83; H106 3.74 8.25 20.03; H107 -0.17 6.75 17.59; H108 0.47 6.70 19.23; H109 0.40 8.24 18.33; N110 3.05 3.72 18.57; C111 3.66 3.91 19.88; C112 1.90 3.02 18.54; C113 1.34 2.45 19.83; N114 1.25 2.84 17.42; C115 -0.07 2.21 17.47; H116 3.02 4.47 20.57; H117 3.93 2.96 20.36; H118 4.59 4.47 19.77; H119 0.75 1.57 19.63; H120 0.69 3.19 20.31; H121 2.12 2.19 20.53; H122 -0.63 2.46 16.56; H123 -0.02 1.12 17.51; H124 -0.68 2.57 18.30; N125 4.81 1.20 18.39; C126 4.46 0.13 19.29; C127 5.77 2.05 18.67; C128 6.67 1.87 19.86; N129 5.95 3.07 17.79; C130 7.32 3.60 17.75; H131 3.65 -0.44 18.84; H132 4.13 0.50 20.27; H133 5.31 -0.55 19.46; H134 7.49 1.21 19.57; H135 7.09 2.82 20.19; H136 6.13 1.41 20.68; H137 8.04 2.85 18.09; H138 7.44 4.51 18.35; H139 7.58 3.83 16.73"}, {"state": "H(Me₂amd)", "formula": "C₄H₁₀N₂", "other_starts_relaxed_by_dft_lie_higher_by_eV": [0.05], "bonded_neighbours_Å": {"H1": "N2 1.00"}, "bader_charges_e": {"H1": 0.39, "N6": -1.24}}, {"state": "HF", "formula": "HF", "bonded_neighbours_Å": {"H1": "F2 0.92"}, "bader_charges_e": {"H1": 0.72, "F2": -0.72}}, {"state": "the surface without its Hf atom and 4 F", "formula": "Hf₂₇H₆O₅₅F₄", "other_starts_relaxed_by_dft_lie_higher_by_eV": [0.21, 0.35, 0.42], "bonded_neighbours_Å": {"F92": "Hf82 1.91", "Hf82": "F92 1.91, O81 1.96, O67 1.99, O76 2.11, O54 2.18", "Hf77": "O23 2.00, O51 2.01, O73 2.07, O76 2.15, O53 2.24, O64 2.26", "Hf72": "O23 1.98, O57 1.99, O51 2.07, O65 2.08, F80 2.23, F75 2.34", "Hf70": "F69 1.89, O55 2.01, O78 2.05, O60 2.07, O66 2.11", "Hf24": "O44 2.00, O64 2.01, O25 2.02, O51 2.08, O10 2.11, O79 2.23", "O79": "Hf48 1.99, Hf38 2.20, Hf24 2.23", "Hf38": "O34 1.99, O29 2.05, O10 2.09, O55 2.13, O79 2.20, O83 2.29, O44 2.34"}, "gap_eV": {"r²SCAN+rVV10": 4.35, "HSE06-D3(BJ)": 5.45}, "dipole_e_Å": -0.44, "positions_Å": "Hf24 4.00 3.95 12.77; Hf38 6.21 5.76 11.69; Hf70 7.59 6.55 15.21; Hf72 4.60 1.57 15.97; Hf77 2.01 3.12 15.26; O79 4.14 6.14 12.36; Hf82 1.89 7.03 15.51; F92 3.17 6.84 16.91"}, {"state": "HfF(Me₂amd)₃", "formula": "HfC₁₂H₂₇N₆F", "other_starts_relaxed_by_dft_lie_higher_by_eV": [0.04], "bonded_neighbours_Å": {"Hf1": "F2 1.94, N7 2.21, N18 2.23, N37 2.24, N22 2.25, N33 2.26, N3 2.26, C20 2.64, C5 2.68, C35 2.70"}, "bader_charges_e": {"Hf1": 2.65, "F2": -0.74, "N3": -1.33, "N7": -1.33, "N18": -1.31, "N22": -1.33, "N33": -1.33, "N37": -1.33}, "homo_lumo_gap_eV": {"r²SCAN+rVV10": 3.85, "HSE06-D3(BJ)": 4.45}, "positions_Å": "Hf1 10.40 8.98 10.66; F2 11.34 7.30 10.55; N3 8.46 7.87 11.04; C4 7.44 7.20 10.29; C5 8.23 8.53 12.16; C6 6.91 8.57 12.87; N7 9.30 9.22 12.57; C8 9.25 10.08 13.72; H9 7.90 6.66 9.47; H10 6.70 7.89 9.87; H11 6.89 6.46 10.89; H12 7.05 8.54 13.95; H13 6.40 9.51 12.63; H14 6.26 7.75 12.57; H15 9.24 9.52 14.66; H16 8.38 10.75 13.72; H17 10.14 10.71 13.72; N18 12.05 9.86 11.87; C19 12.68 9.48 13.11; C20 12.78 10.12 10.79; C21 14.27 10.22 10.81; N22 12.04 10.19 9.70; C23 12.59 10.42 8.39; H24 11.92 9.13 13.81; H25 13.41 8.67 12.99; H26 13.20 10.32 13.59; H27 14.61 10.74 11.71; H28 14.66 10.73 9.93; H29 14.70 9.21 10.84; H30 13.20 9.58 8.03; H31 11.76 10.54 7.68; H32 13.19 11.33 8.34; N33 8.98 10.47 9.71; C34 8.14 11.60 10.00; C35 9.00 9.87 8.53; C36 8.22 10.33 7.33; N37 9.77 8.80 8.52; C38 9.99 8.01 7.34; H39 8.42 12.50 9.44; H40 7.08 11.41 9.81; H41 8.24 11.85 11.06; H42 7.42 9.62 7.10; H43 7.78 11.31 7.48; H44 8.87 10.36 6.45; H45 10.52 8.56 6.55; H46 9.05 7.63 6.90; H47 10.60 7.15 7.60"}, {"state": "HfF₄", "formula": "HfF₄", "bonded_neighbours_Å": {"Hf1": "F5 1.89, F2 1.89, F4 1.89, F3 1.89"}, "bader_charges_e": {"Hf1": 2.78, "F5": -0.69}}]}, "notes_on_the_results": {"doubts": ["In the surface with 2 Me₂amd on its Hf atom and 2 F fewer the ligands come within 2.2 Å of their periodic images, so its energy is that of a crowded layer.", "In the surface with 3 Me₂amd on its Hf atom and 3 F fewer the ligands come within 2.4 Å of their periodic images, so its energy is that of a crowded layer."]}, "run_times": ["r²SCAN+rVV10 relaxation in our DFT code, with the learned potential PET-MAD choosing the steps, 25 runs (92 to 139 atoms): 44 to 245 s each on 16 vCPUs (AMD EPYC, AMD EPYC 9755, Intel Xeon).", "r²SCAN+rVV10 single point in our DFT code, with a search for lower electronic states, 25 runs (92 to 139 atoms): 86 to 742 s each on 16 vCPUs (AMD EPYC, AMD EPYC 9755, Intel Xeon, Intel Xeon 6975P-C).", "search for low forms with the learned potential PET-MAD and D3(BJ), 8 runs (92 to 139 atoms): 970 to 6,566 s each on 16 vCPUs (AMD EPYC, Intel Xeon).", "search for low forms with the learned potential PET-MAD and D3(BJ), 2 runs (92 to 97 atoms): 1,340 to 1,864 s each on 32 vCPUs (AMD EPYC, Intel Xeon).", "rev-vdW-DF2 single point in our DFT code, with a search for lower electronic states, 5 runs (92 to 139 atoms): 72 to 366 s each on 16 vCPUs (AMD EPYC, AMD EPYC 9755, Intel Xeon, Intel Xeon 6975P-C).", "RPBE single point in our DFT code, with a search for lower electronic states, 5 runs (92 to 139 atoms): 41 to 114 s each on 16 vCPUs (AMD EPYC, AMD EPYC 9755, Intel Xeon, Intel Xeon 6975P-C).", "HSE06-D3(BJ) single point in our DFT code, with a search for lower electronic states, 2 runs (97 to 125 atoms): 20 to 23 s each on one H100.", "ωB97M-V single point in our DFT code, with a search for lower electronic states, 2 runs (97 to 125 atoms): 51 to 52 s each on one H100.", "HSE06-D3(BJ) single point in our DFT code, with a search for lower electronic states, 2 runs (92 to 139 atoms): 709 to 822 s each on 16 vCPUs (AMD EPYC, AMD EPYC 9755).", "ωB97M-V single point in our DFT code, with a search for lower electronic states, 2 runs (92 to 139 atoms): 2,225 to 2,588 s each on 16 vCPUs (AMD EPYC).", "search for a molecule's low forms with the learned potential OrbMol-v2, 4 runs (2 to 47 atoms): 16 to 321 s each on 8 vCPUs (AMD EPYC, Intel Xeon).", "r²SCAN+rVV10 relaxation of a molecule in our DFT code, with the learned potential OrbMol-v2 choosing the steps, 6 runs (2 to 47 atoms): 12 to 255 s each on 16 vCPUs (AMD EPYC).", "r²SCAN+rVV10 single point of a molecule in our DFT code, with a search for lower electronic states, 4 runs (2 to 16 atoms): 32 to 57 s each on 8 vCPUs (AMD EPYC).", "rev-vdW-DF2 single point of a molecule in our DFT code, with a search for lower electronic states, 3 runs (2 to 16 atoms): 18 to 47 s each on 8 vCPUs (AMD EPYC).", "RPBE single point of a molecule in our DFT code, with a search for lower electronic states, 3 runs (2 to 16 atoms): 9 to 29 s each on 8 vCPUs (AMD EPYC).", "HSE06-D3(BJ) single point of a molecule in our DFT code, with a search for lower electronic states (16 atoms): 27 s on 16 vCPUs (AMD EPYC).", "ωB97M-V single point of a molecule in our DFT code, with a search for lower electronic states (16 atoms): 129 s on 16 vCPUs (AMD EPYC).", "HSE06-D3(BJ) single point of a molecule in our DFT code, with a search for lower electronic states (2 atoms): 19 s on 8 vCPUs (AMD EPYC).", "ωB97M-V single point of a molecule in our DFT code, with a search for lower electronic states (2 atoms): 66 s on 8 vCPUs (AMD EPYC).", "HSE06-D3(BJ) single point in our DFT code, with a search for lower electronic states (92 atoms): 20 s on one H200.", "ωB97M-V single point in our DFT code, with a search for lower electronic states (92 atoms): 46 s on one H200.", "r²SCAN+rVV10 single point of a molecule in our DFT code, with a search for lower electronic states, 2 runs (47 atoms): 164 to 172 s each on 16 vCPUs (AMD EPYC).", "rev-vdW-DF2 single point of a molecule in our DFT code, with a search for lower electronic states (47 atoms): 82 s on 16 vCPUs (AMD EPYC).", "RPBE single point of a molecule in our DFT code, with a search for lower electronic states (47 atoms): 61 s on 16 vCPUs (AMD EPYC).", "HSE06-D3(BJ) single point of a molecule in our DFT code, with a search for lower electronic states, 2 runs (5 to 47 atoms): 11 to 14 s each on one H200.", "ωB97M-V single point of a molecule in our DFT code, with a search for lower electronic states (47 atoms): 37 s on one H200.", "ωB97M-V single point of a molecule in our DFT code, with a search for lower electronic states (5 atoms): 17 s on one H100."]}